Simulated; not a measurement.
{"subject": "Diffusion of C in place of Si, with one Si vacancy, along the coincidence interface of tetragonal MoSi2(110) with Ti-terminated TiN(111)", "series": ["Vacancies, alone or with a guest, diffusing along the coincidence interface of tetragonal MoSi2(110) with Ti-terminated TiN(111), in which the moving element changes", "Diffusion of C in place of Si, with one Si vacancy, along interfaces of MoSi2 (C11b), in which the liner or cap changes"], "method": "Plane-wave PAW r²SCAN, at a cutoff of 510 eV, with no spin–orbit coupling, zero-point energy, tunnelling or entropy. The periodic cell has 135 sites and one defect, 9.0 Å from its images. Its size is fixed, as are the atoms at its second interface, 13.6 Å away through the MoSi2 and 9.6 Å on the other side. The perfect crystal's cell has 81 sites, and meshes that are about as dense. The perfect crystal's lowest form was also relaxed in r²SCAN in a cell of 432 sites. That changes its lowest energy by -0.60 eV in r²SCAN, -0.50 eV in PBEsol and -0.49 eV in RPBE, and the segregation energies count from there. The perfect crystal's barriers are still the smaller cell's. A learned potential proposed the defect's forms and the hops between them, some of several atoms at once, from 4.5 Å into the MoSi2, where heights are negative, to 1.0 Å beyond the interface. The guest wasn't tried on the sites of the TiN or inside that, where it may lie lower. An optimiser of ours then relaxed on r²SCAN's forces the forms that might be lowest, and the forms and saddles of the lowest routes, aiming at 0.03 eV/Å, on 6 k-points and with a Gaussian smearing of 0.25 eV. Those runs had no spin. It passed by those of the host's hops that the potential, corrected by the case's DFT results, put about 0.3 eV or more under their route's top. For some lesser hop it found only a path that stays under the route's top, and no saddle. Hops in which atoms pass from site to site in a ring round the cell, or that take an antisite about half its width from the rest of the defect, were left out. Each relaxed hop was traced from end to end, in steps that move no atom by more than about 1 Å, so a short one may have no points but its ends and its top. No frequencies were calculated. Each energy is a single point on 35 k-points, with a search for lower electronic states, extrapolated from a smearing of 0.15 eV. There the program solves a few k-points and interpolates to the rest, and the search's trials take a coarser mesh. The other methods are such single points on r²SCAN's deciding structures, on 35 k-points, scaled to their own volume of MoSi2: PBEsol (480 eV, lengths × 0.9978) and RPBE (480 eV, lengths × 1.0101). Lengths, charges and moments are r²SCAN's. A route is a chain of hops that carries C on without end, at least partly along the named direction, and its migration barrier is its highest point over that defect's lowest form. A guest and its vacancy or extra atom travel together, within about half the cell's width, so routes on which they part are left out. Of the host's atoms only Si was sent from site to site, so forms and routes with antisites weren't sought, though any that turned up count. They could raise or lower the barrier. Each migration barrier counts from the lowest state in its own cell, so where the interface binds the mover it can have a higher one than the crystal and still carry more.", "known_errors": "In random cases without a gap, a second search, twice as hard and on another potential, changed the easiest direction's value by 0.03 eV on average (2% of the mean value), and by over 0.1 eV in 4 of 32, and the other direction's by 0.02 eV on average (1% of the mean value), and by over 0.1 eV in 3 of 32. In tests, mostly of metals' grain boundaries, a new search in a cell of about twice the area changed the easiest direction's value by 0.15 eV on average (8% of the mean value), and by over 0.1 eV in 7 of 12, and the other direction's by 0.13 eV on average (6% of the mean value), and by over 0.1 eV in 3 of 11. One ordered boundary or interface at 0 K isn't a real one, which is more disordered and has many routes. In MoSi2 and WSi2 a defect's energy can converge slowly with the cell's size. So a weak binding's sign may differ at a lower coverage. ", "lab_check": "This sort missed its lab check, of activation energies along wires' interfaces. Differences between liners or caps were off by 0.39 eV, or 128% of their measured size. Real liners and caps are often amorphous, and ours are crystals.", "clean_interface": {"method": "r²SCAN", "surface_cells_of_wire_and_partner": [4, 9], "angle_between_their_shortest_lattice_vectors_deg": 0.1, "wire_strain_percent": 0, "partner_principal_strains_percent": [0.9, 0.6], "wire_thickness_A": 13.6, "partner_thickness_A": 9.6, "wire_atoms_in_a_full_layer": 12, "wire_atoms_added_at_the_interface": 0, "wires_outer_layers": [{"atoms": 12, "spacing_from_the_partners_first_layer_A": 2.34}], "pairs_across_the_interface": {"Mo-N": {"shortest_A": 3.6}, "Mo-Ti": {"shortest_A": 2.52, "within_3.77_A": {"pairs_per_nm2": 24.0, "mean_A": 3.26}}, "Si-N": {"shortest_A": 3.49}, "Si-Ti": {"shortest_A": 2.47, "within_3.25_A": {"pairs_per_nm2": 19.8, "mean_A": 2.66}}}, "work_of_separation_J_m2": 4.33, "work_of_parting_one_layer_within_the_wire_J_m2": 3.93, "found_by": "learned potentials' searches over translations and the number of the wire's formula units, with the lowest forms relaxed in r²SCAN. The orientation and termination were chosen, and the interface was kept sharp."}, "doubts": ["Some of these results are doubtful; see the notes after them."], "in_the_perfect_crystal": [{"defect": "C in place of Si, with one Si vacancy", "searched": {"PET-MAD": {"starts": 42, "forms": 17, "paths": 133}, "r²SCAN": {"forms": 3, "paths": 2, "further_tops_looked_at": 16}}, "forms": [{"form": "A", "C": {"neighbours_A": {"Mo": [2.2, 2.2, 2.21, 2.21]}, "next_atom_beyond_those_A": 3.36, "Voronoi_volume_A3": 15.2, "from_the_nearest_Si_site_A": 1.29, "Bader_charge_e": -1.05}, "emptiest_Si_site_before_it_was_emptied": {"neighbours_A": {"Si": [2.58, 2.63, 2.63, 2.63, 2.63, 3.2, 3.2, 3.2, 3.2], "Mo": [2.6, 2.6, 2.6, 2.6, 2.62]}, "next_atom_beyond_those_A": 4.11, "Voronoi_volume_A3": 13.4}, "nearest_atom_to_that_site_now_A": 1.29, "C_to_that_A": 1.29, "over_the_lowest_form_eV": {"r²SCAN": 0.0}}, {"form": "B", "C": {"neighbours_A": {"Si": [1.86, 1.86]}, "next_atom_beyond_those_A": 2.42, "Voronoi_volume_A3": 14.1, "from_the_nearest_Si_site_A": 1.7, "Bader_charge_e": -2.08}, "emptiest_Si_site_before_it_was_emptied": {"neighbours_A": {"Si": [2.58, 2.63, 2.63, 2.63, 2.63, 3.2, 3.2, 3.2, 3.2], "Mo": [2.6, 2.6, 2.6, 2.6, 2.62]}, "next_atom_beyond_those_A": 4.11, "Voronoi_volume_A3": 13.4}, "nearest_atom_to_that_site_now_A": 1.7, "C_to_that_A": 1.7, "over_the_lowest_form_eV": {"r²SCAN": 0.08}}, {"form": "C", "C": {"neighbours_A": {"Si": [1.91, 1.91]}, "next_atom_beyond_those_A": 2.46, "Voronoi_volume_A3": 14.5, "from_the_nearest_Si_site_A": 1.68, "Bader_charge_e": -2.0}, "emptiest_Si_site_before_it_was_emptied": {"neighbours_A": {"Si": [2.58, 2.63, 2.63, 2.63, 2.63, 3.2, 3.2, 3.2, 3.2], "Mo": [2.6, 2.6, 2.6, 2.6, 2.62]}, "next_atom_beyond_those_A": 4.11, "Voronoi_volume_A3": 13.4}, "nearest_atom_to_that_site_now_A": 1.68, "C_to_that_A": 1.68, "over_the_lowest_form_eV": {"r²SCAN": 0.16}}], "main_hops": [{"hop": 1, "between_forms": ["C", "C"], "atoms_that_move_A": [["C", 2.09]], "C_at_the_top": {"neighbours_A": {"Mo": [2.11, 2.11], "Si": [2.58, 2.58, 2.58, 2.58]}, "next_atom_beyond_those_A": 3.26, "Voronoi_volume_A3": 15.4, "Bader_charge_e": -0.82}, "top_over_its_two_ends_eV": {"r²SCAN": [0.64, 0.64]}, "top_over_the_lowest_form_eV": {"r²SCAN": 0.8}}, {"hop": 2, "between_forms": ["C", "B"], "atoms_that_move_A": [["Si", 2.72]], "Si_at_the_top": {"neighbours_A": {"C": [1.88]}, "next_atom_beyond_those_A": 2.28, "Voronoi_volume_A3": 13.5, "Bader_charge_e": 0.5}, "top_over_its_two_ends_eV": {"r²SCAN": [1.1, 1.18]}, "top_over_the_lowest_form_eV": {"r²SCAN": 1.26}}], "lowest_route_in_any_direction": {"hops_in_a_repeat": 6, "repeat_A": 4.53, "highest_hop": 2, "migration_barrier_eV": {"r²SCAN": 1.26, "PBEsol": 1.55, "RPBE": 1.37}}}], "at_the_interface": [{"defect": "C in place of Si, with one Si vacancy", "searched": {"PET-MAD": {"starts": 178, "forms": 211, "paths": 729}, "r²SCAN": {"forms": 30, "paths": 24, "further_tops_looked_at": 18}}, "forms": [{"form": "A", "C": {"height_A": -0.34, "neighbours_A": {"Mo": [2.04, 2.27, 2.27], "Si": [2.05], "Ti": [2.15, 2.31, 2.31]}, "next_atom_beyond_those_A": 2.74, "Voronoi_volume_A3": 9.6, "from_the_nearest_Si_site_A": 1.19, "Bader_charge_e": -1.82}, "emptiest_Si_site_before_it_was_emptied": {"height_A": -1.41, "neighbours_A": {"Mo": [2.44, 2.6, 2.64, 2.64], "Si": [2.45, 2.56, 2.56, 2.57, 3.03, 3.03], "Ti": [2.47]}, "next_atom_beyond_those_A": 3.97, "Voronoi_volume_A3": 12.9}, "nearest_atom_to_that_site_now_A": 2.01, "C_to_that_A": 4.75, "host_atoms_well_off_their_sites": 1, "over_the_lowest_form_eV": {"r²SCAN": 0.0}}, {"form": "B", "C": {"height_A": -0.3, "neighbours_A": {"Si": [2.02], "Mo": [2.03, 2.3, 2.33], "Ti": [2.17, 2.29, 2.29]}, "next_atom_beyond_those_A": 3.12, "Voronoi_volume_A3": 9.8, "from_the_nearest_Si_site_A": 1.18, "Bader_charge_e": -1.89}, "emptiest_Si_site_before_it_was_emptied": {"height_A": -1.39, "neighbours_A": {"Mo": [2.46, 2.58, 2.62, 2.62], "Si": [2.46, 2.59, 2.59, 2.6, 3.04, 3.04], "Ti": [2.47]}, "next_atom_beyond_those_A": 3.96, "Voronoi_volume_A3": 13.1}, "nearest_atom_to_that_site_now_A": 2.25, "C_to_that_A": 4.72, "host_atoms_well_off_their_sites": 1, "over_the_lowest_form_eV": {"r²SCAN": 0.52}}, {"form": "C", "C": {"height_A": -0.16, "neighbours_A": {"Si": [1.89], "Ti": [2.04, 2.13, 2.44], "Mo": [2.1]}, "next_atom_beyond_those_A": 2.89, "Voronoi_volume_A3": 12.7, "from_the_nearest_Si_site_A": 1.47, "Bader_charge_e": -1.93}, "emptiest_Si_site_before_it_was_emptied": {"height_A": -1.06, "neighbours_A": {"Si": [2.56, 2.6, 2.69, 2.7], "Mo": [2.56, 2.61, 2.68, 2.69], "Ti": [2.68, 2.69]}, "next_atom_beyond_those_A": 3.26, "Voronoi_volume_A3": 14.1}, "nearest_atom_to_that_site_now_A": 2.16, "C_to_that_A": 2.16, "over_the_lowest_form_eV": {"r²SCAN": 1.5}}], "main_hops": [{"hop": 1, "between_forms": ["one that isn't listed", "one that isn't listed"], "atoms_that_move_A": [["C", 1.49]], "C_at_the_top": {"height_A": -0.16, "neighbours_A": {"Si": [1.84], "Ti": [1.99, 2.06], "Mo": [2.01]}, "next_atom_beyond_those_A": 2.75, "Voronoi_volume_A3": 10.8, "Bader_charge_e": -1.96}, "top_over_the_lowest_form_eV": {"r²SCAN": 2.24}}, {"hop": 2, "between_forms": ["one that isn't listed", "one that isn't listed"], "atoms_that_move_A": [["Si", 1.97]], "Si_at_the_top": {"height_A": -1.09, "neighbours_A": {"Mo": [2.31, 2.35, 2.44], "Ti": [2.48]}, "next_atom_beyond_those_A": 2.86, "Voronoi_volume_A3": 15.8, "Bader_charge_e": -0.32}, "top_over_the_lowest_form_eV": {"r²SCAN": 2.29}}, {"hop": 3, "between_forms": ["C", "B"], "atoms_that_move_A": [["C", 2.73], ["Mo", 2.07]], "C_at_the_top": {"height_A": -0.77, "neighbours_A": {"Mo": [2.03, 2.11], "Si": [2.14], "Ti": [2.18]}, "next_atom_beyond_those_A": 2.78, "Voronoi_volume_A3": 12.3, "Bader_charge_e": -1.47}, "top_over_its_two_ends_eV": {"r²SCAN": [0.8, 1.77]}, "top_over_the_lowest_form_eV": {"r²SCAN": 2.29}}], "lowest_route_along_[-111]": {"highest_hop": 3, "migration_barrier_eV": {"r²SCAN": 2.29, "PBEsol": 2.38, "RPBE": 2.1}}, "lowest_route_along_the_normal_to_[-111]": {"highest_hop": 3, "migration_barrier_eV": {"r²SCAN": 2.29, "PBEsol": 2.38, "RPBE": 2.1}}}], "result": {"in the perfect crystal": {"migration_barrier_eV": {"r²SCAN": 1.26, "PBEsol": 1.55, "RPBE": 1.37}}, "along [-111]": {"migration_barrier_eV": {"r²SCAN": 2.29, "PBEsol": 2.38, "RPBE": 2.1}}, "along the normal to [-111]": {"migration_barrier_eV": {"r²SCAN": 2.29, "PBEsol": 2.38, "RPBE": 2.1}}, "segregation_energy_eV_negative_if_bound": {"r²SCAN": -2.08, "PBEsol": -1.98, "RPBE": -1.87}, "easiest_top_over_the_lowest_state_in_the_perfect_crystal_eV": {"r²SCAN": 0.22, "PBEsol": 0.4, "RPBE": 0.23}, "easiest_direction_less_the_perfect_crystal_eV": {"r²SCAN": 1.03, "PBEsol": 0.83, "RPBE": 0.73}, "agreement": "The methods agree on the sign. In r²SCAN, PBEsol and RPBE the migration barrier is higher along the interface. They span 0.30 eV, or 29% of the largest.", "with_the_segregation_energy_counted": {"about": "That difference plus the segregation energy is the change in the activation energy of the flux that this defect carries, while it's dilute and in equilibrium with the perfect crystal. A strongly bound one soon fills its sites, and then gains less. Another defect may carry more.", "easiest_direction_less_the_perfect_crystal_eV": {"r²SCAN": -1.05, "PBEsol": -1.15, "RPBE": -1.13}, "agreement": "The methods agree on the sign. In r²SCAN, PBEsol and RPBE that flux has a lower activation energy along the interface. They span 0.10 eV, or 9% of the largest."}, "log10_rates": {"about": "The common logarithm of (kT/h) exp(−E/kT), per second, with that migration barrier as E. The prefactor is assumed, and entropies and correlation are left out, so it may be off by a few powers of ten. It's for a defect that is already there.", "at_100_C": {"easiest direction": {"r²SCAN": -18.0, "PBEsol": -19.3, "RPBE": -15.5, "spread": 3.8}, "perfect crystal": {"r²SCAN": -4.1, "PBEsol": -8.0, "RPBE": -5.6, "spread": 3.9}}, "at_400_C": {"easiest direction": {"r²SCAN": -4.0, "PBEsol": -4.7, "RPBE": -2.6, "spread": 2.1}, "perfect crystal": {"r²SCAN": 3.7, "PBEsol": 1.5, "RPBE": 2.9, "spread": 2.2}}}}, "structures": {"of": "C in place of Si, with one Si vacancy, at the interface, relaxed in r²SCAN", "cell_A": [[9.0347, 0.0, 0.0], [4.4959, 7.8367, 0.0], [1.122, 0.6498, 23.1592]], "interface_at_z_A": 11.58, "symbols": "Mo Mo Mo Mo N N N N N N N N N Ti Ti Ti Ti Ti Ti Ti Ti Ti Si Si Si Si Si Si Si Si Mo Mo Mo Mo Mo Mo Mo Mo Mo Mo Mo Mo Mo Mo Mo Mo Mo Mo Mo Mo Ti Ti Ti Ti Ti Ti Ti Ti Ti N N N N N N N N N Ti Ti Ti Ti Ti Ti Ti Ti Ti N N N N N N N N N Ti Ti Ti Ti Ti Ti Ti Ti Ti Si Si Si Si Si Si Si Si Si Si Si Si Si Si Si Si Si Si Si Si Si Si Si Si Si Si Si Si Si Si Si Si Si Si Si Si Si Si C", "lowest_form_A": [[6.08, 7.78, 22.3], [10.6, 7.78, 22.23], [3.84, 3.87, 22.32], [8.34, 3.87, 22.3], [10.6, 6.02, 18.74], [7.62, 0.83, 18.73], [9.1, 3.43, 18.81], [4.58, 6.04, 18.8], [1.58, 0.82, 18.81], [3.08, 3.43, 18.8], [7.6, 6.05, 18.8], [4.58, 0.82, 18.74], [6.09, 3.43, 18.8], [9.11, 5.2, 19.95], [10.59, 7.78, 19.71], [7.58, 2.53, 19.94], [12.1, 5.19, 19.9], [13.57, 7.78, 19.94], [10.6, 2.55, 20.03], [6.1, 5.18, 20.01], [7.62, 7.78, 19.95], [4.6, 2.54, 19.9], [3.79, 1.31, 22.15], [10.63, 2.57, 22.5], [8.43, 1.29, 22.16], [6.06, 2.59, 22.18], [6.07, 5.16, 22.48], [12.87, 6.44, 22.18], [10.64, 5.1, 22.15], [8.3, 6.46, 22.19], [6.11, 5.19, 1.38], [10.61, 5.18, 1.35], [3.86, 1.25, 1.35], [8.36, 1.25, 1.39], [7.24, 3.22, 3.65], [2.72, 3.22, 3.65], [9.5, 7.14, 3.62], [4.97, 7.15, 3.65], [8.4, 1.28, 5.95], [3.86, 1.27, 5.9], [10.64, 5.18, 5.9], [6.11, 5.18, 5.88], [5.01, 7.11, 8.24], [9.49, 7.14, 8.09], [2.8, 3.26, 8.18], [7.23, 3.27, 8.24], [7.6, 6.05, 10.31], [10.52, 5.34, 10.4], [3.95, 1.1, 10.4], [8.28, 1.21, 10.42], [4.56, 2.57, 12.73], [6.07, 5.16, 12.61], [7.6, 7.73, 12.75], [7.58, 2.55, 12.81], [9.06, 5.22, 12.76], [10.54, 7.75, 12.7], [10.57, 2.54, 12.57], [12.11, 5.14, 12.73], [13.59, 7.77, 12.81], [6.07, 1.68, 13.87], [7.55, 4.3, 13.87], [9.07, 6.9, 13.98], [9.11, 1.69, 13.89], [10.58, 4.28, 13.86], [12.09, 6.89, 13.87], [3.05, 1.68, 13.86], [4.58, 4.3, 13.86], [6.06, 6.88, 13.87], [4.6, 0.82, 15.07], [6.07, 3.43, 15.09], [7.55, 6.02, 15.08], [7.58, 0.8, 15.08], [9.1, 3.42, 15.09], [10.6, 6.05, 15.07], [1.57, 0.82, 15.09], [3.05, 3.41, 15.06], [4.57, 6.02, 15.09], [10.58, 7.78, 16.31], [7.6, 2.56, 16.33], [9.09, 5.15, 16.33], [13.62, 7.78, 16.33], [10.6, 2.55, 16.33], [12.1, 5.14, 16.32], [7.56, 7.78, 16.33], [4.56, 2.56, 16.32], [6.08, 5.17, 16.35], [9.07, 6.9, 17.54], [6.1, 1.7, 17.54], [7.58, 4.3, 17.62], [12.12, 6.91, 17.54], [9.1, 1.68, 17.58], [10.61, 4.3, 17.58], [6.07, 6.9, 17.62], [3.08, 1.69, 17.58], [4.59, 4.3, 17.6], [8.37, 6.49, 1.31], [6.09, 7.79, 1.36], [3.84, 6.49, 1.36], [10.6, 7.79, 1.3], [6.11, 2.57, 1.36], [3.82, 3.86, 1.42], [1.61, 2.58, 1.43], [8.36, 3.87, 1.36], [9.51, 4.54, 3.64], [7.23, 5.83, 3.63], [4.99, 4.54, 3.64], [11.74, 5.83, 3.64], [7.26, 0.62, 3.66], [4.98, 1.91, 3.64], [2.75, 0.62, 3.64], [9.49, 1.91, 3.66], [10.66, 2.59, 5.95], [8.38, 3.87, 5.93], [6.13, 2.59, 5.93], [3.85, 3.88, 5.95], [12.9, 6.49, 5.93], [10.61, 7.79, 5.9], [8.4, 6.51, 5.84], [6.1, 7.8, 5.93], [2.75, 0.63, 8.23], [9.55, 1.95, 8.34], [7.31, 0.64, 8.12], [5.0, 1.93, 8.22], [5.02, 4.55, 8.21], [11.77, 5.84, 8.22], [9.52, 4.54, 8.23], [7.24, 5.84, 7.93], [6.04, 8.17, 10.62], [12.99, 6.44, 10.57], [10.67, 7.82, 10.14], [6.13, 2.69, 10.56], [3.24, 3.52, 10.68], [8.67, 3.64, 10.62], [9.17, 6.96, 11.24]], "top_of_the_easiest_route_A": [[6.08, 7.78, 22.3], [10.6, 7.78, 22.23], [3.84, 3.87, 22.32], [8.34, 3.87, 22.3], [10.6, 6.02, 18.74], [7.62, 0.83, 18.73], [9.1, 3.43, 18.81], [4.58, 6.04, 18.8], [1.58, 0.82, 18.81], [3.08, 3.43, 18.8], [7.6, 6.05, 18.8], [4.58, 0.82, 18.74], [6.09, 3.43, 18.8], [9.11, 5.2, 19.95], [10.59, 7.78, 19.71], [7.58, 2.53, 19.94], [12.1, 5.19, 19.9], [13.57, 7.78, 19.94], [10.6, 2.55, 20.03], [6.1, 5.18, 20.01], [7.62, 7.78, 19.95], [4.6, 2.54, 19.9], [3.79, 1.31, 22.15], [10.63, 2.57, 22.5], [8.43, 1.29, 22.16], [6.06, 2.59, 22.18], [6.07, 5.16, 22.48], [12.87, 6.44, 22.18], [10.64, 5.1, 22.15], [8.3, 6.46, 22.19], [6.11, 5.16, 1.38], [10.61, 5.15, 1.34], [3.85, 1.23, 1.34], [8.35, 1.22, 1.39], [7.24, 3.17, 3.63], [2.72, 3.17, 3.64], [9.49, 7.08, 3.62], [4.97, 7.08, 3.63], [8.38, 1.16, 5.9], [3.85, 1.19, 5.89], [10.64, 5.1, 5.89], [6.1, 5.11, 5.91], [4.99, 7.03, 8.24], [9.47, 7.02, 8.11], [2.77, 3.16, 8.17], [7.23, 3.09, 8.06], [6.66, 4.61, 10.49], [10.61, 5.0, 10.4], [3.79, 1.16, 10.4], [8.43, 1.32, 10.4], [4.62, 2.6, 12.71], [6.04, 5.27, 12.84], [7.57, 7.79, 12.73], [7.59, 2.64, 12.71], [9.06, 5.19, 12.77], [10.59, 7.8, 12.56], [10.63, 2.58, 12.68], [12.11, 5.18, 12.71], [13.6, 7.83, 12.79], [6.11, 1.72, 13.82], [7.57, 4.35, 13.92], [9.1, 6.95, 13.85], [9.1, 1.73, 13.89], [10.61, 4.32, 13.88], [12.09, 6.94, 13.84], [3.09, 1.71, 13.87], [4.58, 4.33, 13.91], [6.07, 6.97, 13.96], [4.61, 0.84, 15.02], [6.09, 3.44, 15.1], [7.59, 6.09, 15.12], [7.58, 0.85, 15.04], [9.1, 3.45, 15.09], [10.6, 6.08, 15.04], [1.58, 0.85, 15.09], [3.08, 3.46, 15.08], [4.55, 6.08, 15.11], [10.59, 7.8, 16.29], [7.61, 2.58, 16.33], [9.1, 5.18, 16.33], [13.61, 7.82, 16.33], [10.61, 2.58, 16.34], [12.1, 5.17, 16.33], [7.58, 7.82, 16.33], [4.58, 2.58, 16.32], [6.08, 5.19, 16.36], [9.08, 6.91, 17.54], [6.1, 1.71, 17.54], [7.59, 4.31, 17.63], [12.12, 6.91, 17.54], [9.1, 1.69, 17.58], [10.61, 4.31, 17.57], [6.08, 6.91, 17.63], [3.09, 1.69, 17.58], [4.59, 4.31, 17.61], [8.36, 6.46, 1.31], [6.09, 7.76, 1.36], [3.84, 6.46, 1.36], [10.6, 7.76, 1.31], [6.11, 2.54, 1.36], [3.82, 3.83, 1.42], [1.61, 2.55, 1.43], [8.36, 3.84, 1.36], [9.51, 4.49, 3.63], [7.23, 5.78, 3.66], [4.99, 4.48, 3.66], [11.74, 5.78, 3.64], [7.25, 0.55, 3.65], [4.97, 1.85, 3.63], [2.74, 0.55, 3.64], [9.48, 1.85, 3.66], [10.65, 2.5, 5.92], [8.36, 3.79, 5.89], [6.12, 2.49, 5.92], [3.86, 3.8, 5.92], [12.9, 6.41, 5.94], [10.6, 7.7, 5.9], [8.38, 6.41, 5.93], [6.09, 7.7, 5.93], [2.73, 0.5, 8.19], [9.48, 1.84, 8.15], [7.23, 0.51, 8.22], [4.98, 1.78, 8.19], [5.04, 4.42, 8.28], [11.75, 5.76, 8.22], [9.49, 4.43, 8.16], [7.26, 5.7, 8.2], [8.55, 6.47, 10.45], [6.03, 7.57, 10.58], [12.47, 6.75, 10.5], [6.1, 2.06, 10.45], [3.84, 3.75, 10.52], [10.65, 2.44, 10.21], [8.64, 4.36, 10.8]]}, "notes_on_the_results": {"doubts": ["For C in place of Si, with one Si vacancy, at the interface: its route along [-111] passes a form with an atom on another element's site, and such routes weren't sought systematically.", "For C in place of Si, with one Si vacancy, at the interface: its route along the normal to [-111] passes a form with an atom on another element's site, and such routes weren't sought systematically."]}, "run_times": ["search for forms and paths on the learned potential PET-MAD (134 atoms): 3,838 s on 16 vCPUs (AMD EPYC).", "force constants on the learned potential PET-MAD, from which DFT's optimiser starts, 12 runs (134 atoms): 32 to 348 s each on 8 vCPUs (AMD EPYC, Intel Xeon).", "r²SCAN relaxations of forms, paths and saddles in the DFT code, 17 runs (134 atoms): 22 to 185 s each on one H100.", "search for forms and paths on the learned potential PET-MAD, 19 runs (80 to 134 atoms): 3 to 1,973 s each on 8 vCPUs (AMD EPYC, Intel Xeon).", "r²SCAN single point, with a search for lower electronic states, in the DFT code, 8 runs (134 to 432 atoms): 36 to 104 s each on one H100.", "PBEsol stresses of the perfect crystal, for its lattice, in the DFT code (3 atoms): 20 s on 16 vCPUs (AMD EPYC).", "PBEsol single point, with a search for lower electronic states, in the DFT code, 5 runs (134 to 432 atoms): 23 to 59 s each on one H100.", "RPBE stresses of the perfect crystal, for its lattice, in the DFT code (3 atoms): 19 s on 16 vCPUs (AMD EPYC).", "RPBE single point, with a search for lower electronic states, in the DFT code, 5 runs (134 to 432 atoms): 23 to 37 s each on one H100.", "r²SCAN single point, with a search for lower electronic states, in the DFT code (135 atoms): 41 s on one H200.", "PBEsol single point, with a search for lower electronic states, in the DFT code (135 atoms): 19 s on one H200.", "RPBE single point, with a search for lower electronic states, in the DFT code (135 atoms): 23 s on one H200.", "r²SCAN relaxations of forms, paths and saddles in the DFT code, 8 runs (80 atoms): 73 to 602 s each on 8 vCPUs (AMD EPYC 9755).", "r²SCAN single point, with a search for lower electronic states, in the DFT code, 8 runs (80 to 81 atoms): 231 to 525 s each on 8 vCPUs (AMD EPYC, AMD EPYC 9755).", "PBEsol single point, with a search for lower electronic states, in the DFT code, 5 runs (80 to 81 atoms): 141 to 178 s each on 8 vCPUs (AMD EPYC, AMD EPYC 9755).", "RPBE single point, with a search for lower electronic states, in the DFT code, 5 runs (80 to 81 atoms): 181 to 229 s each on 8 vCPUs (AMD EPYC, AMD EPYC 9755).", "r²SCAN relaxation (80 atoms): 81 s on 8 vCPUs (AMD EPYC 9755).", "rev-vdW-DF2 stresses of the perfect crystal, for its lattice, in the DFT code (3 atoms): 36 s on 16 vCPUs (Intel Xeon).", "rev-vdW-DF2 single point, with a search for lower electronic states, in the DFT code, 2 runs (80 to 81 atoms): 119 to 184 s each on 8 vCPUs (AMD EPYC, AMD EPYC 9755).", "r²SCAN relaxation (431 atoms): 20 s on one H100.", "rev-vdW-DF2 single point, with a search for lower electronic states, in the DFT code, 2 runs (431 to 432 atoms): 34 s each on one H100."]}